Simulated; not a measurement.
{"formula": "Si3N4", "space_group": "P6_3/m", "property": "point defect", "of": {"defect": "Se on N's site", "site": ["N", "2c", "1/3", "2/3", 0.25]}, "method": {"name": "r²SCAN supercell at one k-point, searched from several starting structures in PBEsol, corrected for its size, and set against HSE06's band edges, with the energies of the states that are stable or nearly so from a larger supercell of 168 atoms", "program": "VASP 6.6.1, with our DFT code for the band edges and the permittivity, and pydefect 0.10.1 for the correction", "known_error": "This sort of defect wasn't checked systematically, but donors' levels deeper than 0.1 eV were 0.4 eV from measured ones on average, and anion vacancies' 0.6 eV; formation energies were 0.5 eV off for Schottky and Frenkel pairs, nearly all in halides, and a like calculation of neutral oxygen vacancies was 0.8 eV off; those tests had no larger supercell."}, "notes": ["Only the nearest neighbours are listed, so longer bonds may be left out. An element's sites are numbered in the order in which the structure lists them. HSE06 often makes so wide a gap too narrow, by a few tenths of an eV or, in the widest, by over 2 eV, so levels may lie further from one edge or both than is given, and one just inside the true gap may be missed. The edges' error also passes into the formation energies of charged states, and of those with a shallow or localised carrier.", "The remaining notes are on the crystal's structure and ground state.", "The gap in r²SCAN is typically 20 to 30% too narrow, by our tests."], "caution": "Some of these results are doubtful; see the notes after them.", "values": {"host_band_gap_eV": 5.77, "stable_charges": [1, -1], "further_charges_may_be_stable": true, "transition_levels": [{"charges": "+1/-1", "above_valence_band_eV": 3.79, "below_conduction_band_eV": 1.98}], "formation_energy_with_fermi_level_at_valence_band_top_eV": {"+1": 1.69, "0": 5.57, "-1": 9.26}, "formation_energy_with_fermi_level_in_mid_gap_eV": 4.57, "growth_for_these_energies": {"favours_the_defect": "most", "chemical_potentials_from_elements_at_0_K_eV": {"Se": -0.78, "N": -2.25}, "in_equilibrium_with": ["elemental Si", "solid SiSe₂ from the Materials Project"]}, "capture_of_a_carrier": {"charge_before": -1, "captures": "hole", "zero_phonon_line_eV": 3.69, "relaxation_energy_eV": 1.12, "mean_phonon_energy_meV": 72, "huang_rhys_factor": 15.5, "classical_barrier_to_nonradiative_capture_eV": 1.47, "emission_peak_if_radiative_eV": 2.57, "emission_width_at_300_K_eV": 0.71}}, "structure": {"cell": {"a": 7.606, "c": 2.906}, "sites": [["Si", "6h", 0.1755, 0.4061, 0.25], ["N", "2c", "1/3", "2/3", 0.25], ["N", "6h", 0.3303, 0.2991, 0.25]], "relaxed_in": "r²SCAN", "starting_structure": "a measured one from the Crystallography Open Database"}, "ground_state": {"method": "r²SCAN", "program": "our DFT code", "energy_above_hull_meV_per_atom": 0, "magnetic_order": "none"}, "notes_on_the_results": {"notes": ["Charges from +1 to −1 were calculated, in a supercell of 84 atoms whose images lie 9.6 Å apart. There, at one mean-value k-point, away from Γ, VASP relaxed 32 defect structures with PBEsol, and then, with r²SCAN, the best at each charge that the defect held. A relaxation stops, often at its first step in the second functional, once it is predicted to gain under 4 meV more in the first or 8 meV in the second, and that gain is counted. One that runs out of steps may have up to 50 meV left. The size correction (after Kumagai and Oba) uses a static permittivity of 7.7. Each of two sites of N had its own search through the charges. The numbers here are for the site N1, on which the defect costs least in r²SCAN, to within 0.05 eV, at a charge of −1.", "Aligned by the mean electrostatic potential, HSE06's valence-band top lies 0.68 eV below r²SCAN's, and its conduction-band bottom 0.11 eV above r²SCAN's, whose gap is 4.98 eV with the supercell's settings. Unless it is said below, a deep level stays put while those edges move, so its depth changes by that edge's shift.", "With r²SCAN, VASP also relaxed the states that are stable or nearly so in a larger supercell, of 168 atoms whose images lie 13.2 Å apart, and corrected them likewise. That changed their energies by +0.03 eV at +1, +0.04 eV at 0 and +0.06 eV at −1. The results include those changes, while the structures, the relaxation that follows a capture and any other state's energy are the first cell's. Counting from the valence-band top, the first cell alone gave (+1/−1) at 3.77 eV.", "The level (+1/−1) takes more than one electron at once, but there the charge 0 lies 0.09 eV higher, so near that a negative U isn't shown.", "At a charge of +1, it has 3 Si at 2.18 Å, where N had 3 Si at 1.73 Å. At a charge of −1, it has 2 Si at 2.16 Å, where N had 3 Si at 1.73 Å (of which 1 Si is now 3.06 Å away), and lies 0.3 Å off the site, and one Si atom has moved 1.6 Å away from the defect's site.", "At a charge of −1 the defect can capture a hole from the valence-band top, which frees 3.69 eV. The atoms then move, by 2.0 amu^½ Å in mass-weighted distance, and give 1.12 eV to phonons, so the emission peaks at 2.57 eV. Of that relaxation, 0.19 eV is the correction for the cell's size, mostly for the ions' polarisation beyond it. The motion and its forces are only those within the cell. By the forces that set off that motion, the phonons' mean energy is 72 meV, and so the Huang–Rhys factor is 16. That makes the band 0.67 eV wide at half its height in the cold, and 0.71 eV at 300 K. The two states' parabolas cross 1.5 eV up, which is the classical barrier to capture without light. Any error in HSE06's gap passes into these energies. This capture is at the level (0/−1), 3.69 eV above the valence-band top and 2.08 eV below the conduction-band bottom. That isn't among the levels above, since the state at a charge of 0 misses being stable by 0.09 eV where it comes nearest. In that state, with one unpaired electron and 54% of the atoms' spin on one Si, it has 2 Si at 2.16 Å, where N had 3 Si at 1.73 Å (of which 1 Si is now 2.78 Å away), and lies 0.3 Å off the site, and one Si atom has moved 1.3 Å away from the defect's site. Stiff modes rule the phonons' mean energy, so the Huang–Rhys factor is a lower bound. The hole is taken from its band's edge, though by this method it first traps itself in this crystal, by 0.16 eV, which would lower the zero-phonon line by as much. In our tests in GaN, this method's emission peaks were 0.15 to 0.9 eV too low.", "The levels on the other site are only for information, and are from r²SCAN's energies in the first supercell, counted from HSE06's valence-band top. On N2 it costs 0.12 eV less in mid-gap, and has (+1/−1) at 4.08 eV; (−1/−2) at 4.27 eV; (−2/−3) at 4.55 eV.", "N₂ is taken as no richer than at 1000 K and 1 bar, and all else is at 0 K. The supercell's shape and volume were held, and the strain around this Se reaches its images, so the formation energies may be too high or too low.", "The functionals r²SCAN, HSE06 and DD-RSH-CAM agree that this defect can turn positive (a donor level) or negative (an acceptor level), and that it is stable at a charge of +1 and −1. A level counts here however deep it is, and needn't dope the crystal. Further charges may be stable in r²SCAN. The one level that can be compared is (+1/−1): r²SCAN, HSE06 and DD-RSH-CAM put it 66%, 65% and 65% of the way up their gaps, and differ by 1% of the gap. These results aren't independent: each hybrid starts from r²SCAN's structures and spins and tries no other charge, and r²SCAN takes HSE06's band edges."]}, "run_times": {"this_property": ["Our DFT code, r²SCAN single point (14 atoms, 72 k-points): 5 s on 4 vCPUs (AMD EPYC).", "Our DFT code, HSE06 single point with band energies (14 atoms, 63 k-points, bands at 6 k-points): 34 s on 16 vCPUs (AMD EPYC).", "Our DFT code, r²SCAN single point with band energies (14 atoms, 160 k-points, bands at 4 k-points): 6 s on 4 vCPUs (AMD EPYC).", "Our DFT code, r²SCAN DFPT Γ-point phonons, permittivity and Born charges with their ground state (14 atoms, 72 k-points, further k-points of its own for the field's response): 18 s on 16 vCPUs (AMD EPYC).", "pydefect, finite-size charge corrections, 35 runs: 2 to 4 s each on 4 vCPUs (AMD EPYC), summing to 1.7 min.", "Its runs, timed or not, include those on the perfect crystal, and any on an element, but not those behind its hull of competing phases."]}}